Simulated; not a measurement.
{"formula": "C12H16N2O12", "space_group": "P-1", "property": "band gap under pressure", "method": {"name": "r²SCAN+rVV10, from cells of slightly less and more volume with the shape and atoms relaxed, at 0 K", "program": "dft", "known_error": "In our tests of r²SCAN on nine mostly stiff crystals without moments, the gap's dE/d ln V was on average 1.0 eV from the measured one and its dE/dP 7 meV per GPa, though a soft crystal's error per GPa can be many times that."}, "notes": ["Its molecules, chains or layers are only weakly bound to one another, so the modulus, and any slope per GPa, is rough.", "The remaining notes are on the crystal's structure and ground state.", "In a crystal of molecules, the gap in r²SCAN+rVV10 was typically 35 to 45% narrower than by G₀W₀ in our tests."], "caution": "Some of these results are doubtful; see the notes after them.", "structure": {"cell": {"a": 4.828, "b": 5.324, "c": 14.305, "alpha": 82.53, "beta": 81.22, "gamma": 87.04}, "sites": [["C", "2i", 0.0686, 0.1248, 0.2145], ["C", "2i", 0.0579, 0.2974, 0.3652], ["C", "2i", 0.2369, 0.3993, 0.4288], ["C", "2i", 0.2581, 0.2113, 0.2785], ["C", "2i", 0.3807, 0.7801, 0.0373], ["C", "2i", 0.4149, 0.121, 0.921], ["H", "2i", 0.0483, 0.8696, 0.5958], ["H", "2i", 0.0653, 0.3599, 0.6884], ["H", "2i", 0.0857, 0.8023, 0.9036], ["H", "2i", 0.2833, 0.6039, 0.0686], ["H", "2i", 0.3819, 0.0448, 0.3042], ["H", "2i", 0.3452, 0.2155, 0.8567], ["H", "2i", 0.4187, 0.5767, 0.7339], ["H", "2i", 0.5103, 0.2849, 0.5119], ["O", "2i", 0.0624, 0.2663, 0.1332], ["O", "2i", 0.075, 0.0614, 0.7587], ["O", "2i", 0.1474, 0.5241, 0.6627], ["O", "2i", 0.2559, 0.6272, 0.4316], ["O", "2i", 0.3731, 0.2184, 0.4749], ["O", "2i", 0.4277, 0.4077, 0.23], ["N", "2i", 0.2977, 0.9022, 0.9583]], "relaxed_in": "r²SCAN+rVV10", "starting_structure": "a measured one from the Crystallography Open Database"}, "values": {"gap_slope_with_pressure_meV_per_GPa": -84.8, "gap_slope_with_log_volume_eV": 1.51, "least_direct_gap_slope_with_log_volume_eV": null, "hydrostatic_bulk_modulus_GPa": 17.8}, "ground_state": {"method": "r²SCAN+rVV10", "program": "dft", "energy_above_hull_meV_per_atom": 190, "band_gap_eV": 3.14, "magnetic_order": "none"}, "notes_on_the_results": {"notes": ["With 2% less and more volume (steps of 0.02 in ln V), and the shape and atoms relaxed, the pressure changes by +0.38 and −0.33 GPa, which is a bulk modulus of 17.8 GPa. Each 1% of volume changes a by 0.15%, b by 0.41% and c by 0.38%, and the angles too.", "The r²SCAN+rVV10 gap changes by −32 meV when squeezed and by +29 meV when stretched, so dE/d ln V is 1.51 eV and dE/dP is −84.8 meV per GPa.", "The least direct gap changes by −39 meV when squeezed and by +29 meV when stretched. Those make no single slope. The squeezed side alone gives a dE/d ln V of 1.96 eV and the stretched side 1.44, and neither counts as a result.", "The remaining notes are on the crystal's structure and ground state.", "Its volume ends 7% smaller than in the measured structure from which it began. The calculation leaves out thermal and zero-point expansion."]}, "run_times": {"this_property": ["r²SCAN+rVV10 relaxation in a fixed cell, 11 runs (42 atoms, 120 k-points): from 12 s (1 step) to 53 s (7 steps) on 16 vCPUs, summing to 7.7 min.", "r²SCAN+rVV10 single point with band energies, 3 runs (42 atoms, 32 k-points): from 10 s to 34 s (both of those: bands at 57 k-points) on 16 vCPUs, summing to 54 s.", "Together these used 2.3 vCPU-hours."]}}